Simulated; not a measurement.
{"formula": "LiBiHfS4", "space_group": "Imma", "property": "band gap under pressure", "method": {"name": "r²SCAN, from cells of slightly less and more volume with the shape and atoms relaxed, at 0 K", "program": "dft", "known_error": "In our tests of r²SCAN on nine mostly stiff crystals without moments, the gap's dE/d ln V was on average 1.0 eV from the measured one and its dE/dP 7 meV per GPa, though a soft crystal's error per GPa can be many times that."}, "notes": ["The slopes leave out spin–orbit coupling, which can change them."], "caution": "The crystal's structure or ground state is in some doubt; see the notes after the results.", "values": {"gap_slope_with_pressure_meV_per_GPa": -73.0, "gap_slope_with_log_volume_eV": 3.46, "least_direct_gap_slope_with_log_volume_eV": 3.3, "hydrostatic_bulk_modulus_GPa": 47.3}, "structure": {"cell": {"a": 7.521, "b": 7.897, "c": 11.188}, "sites": [["Li", "4e", 0, 0.25, 0.6242], ["Bi", "4a", 0, 0, 0], ["Hf", "4c", 0.25, 0.25, 0.25], ["S", "8h", 0, 0.0261, 0.2492], ["S", "8i", 0.2416, 0.25, 0.4767]], "relaxed_in": "r²SCAN", "starting_structure": "a calculated one from the Alexandria database"}, "ground_state": {"method": "r²SCAN", "program": "dft", "energy_above_hull_meV_per_atom": 5, "band_gap_eV": 1.39, "band_gap_with_spin_orbit_eV": 1.36, "magnetic_order": "none"}, "notes_on_the_results": {"notes": ["With 2% less and more volume (steps of 0.02 in ln V), and the shape and atoms relaxed, the pressure changes by +0.99 and −0.90 GPa, which is a bulk modulus of 47.3 GPa. Each 1% of volume changes a by 0.29%, b by 0.46% and c by 0.25%.", "The r²SCAN gap changes by −69 meV when squeezed and by +69 meV when stretched, so dE/d ln V is 3.46 eV and dE/dP is −73.0 meV per GPa.", "The least direct gap changes by −66 meV when squeezed and by +66 meV when stretched, so its dE/d ln V is 3.30 eV and its dE/dP is −69.8 meV per GPa.", "The remaining notes are on the crystal's structure and ground state.", "Spin–orbit coupling narrows the gap in r²SCAN little, if at all. In our tests on such compounds of Pb, Bi or Po, that gap was typically 20 to 30% narrower than HSE06's, which may itself be too wide."]}, "run_times": {"this_property": ["r²SCAN relaxation in a fixed cell, 6 runs (14 atoms, 5×5×5 k-mesh): from 8 s (1 step) to 25 s (4 steps) on 16 vCPUs (Intel Xeon), summing to 96 s.", "r²SCAN single point with band energies, 3 runs (14 atoms, 3×3×3 k-mesh, bands at 38 k-points): 24 s each on 4 vCPUs (Intel Xeon), summing to 72 s.", "Together these used 30 vCPU-minutes."]}}